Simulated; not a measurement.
{"formula": "Cu2HgSiSe2S2", "space_group": "C2", "property": "band gap", "method": {"name": "HSE06, without phonons or spin–orbit coupling, but for the values that name the coupling", "program": "dft", "known_error": "In our tests on 80 compounds of Cu or Ag, HSE06 missed the measured gap by 0.35 eV on average, and was usually too narrow."}, "notes": ["The change that spin–orbit coupling makes to the gap is from HSE06 made self-consistent with it.", "The remaining notes are on the crystal's structure and ground state.", "The ground state's two gaps alone don't show whether spin–orbit coupling has inverted the bands."], "values": {"band_gap_eV": 1.2, "gap_type": "direct", "valence_top_at": "Γ", "conduction_bottom_at": "Γ", "least_direct_gap_eV": 1.2, "band_gap_with_spin_orbit_eV": 1.19, "least_direct_gap_with_spin_orbit_eV": 1.19}, "structure": {"cell": {"a": 11.9, "b": 5.605, "c": 5.613, "beta": 117.3}, "sites": [["Cu", "4c", 0.2502, 0, 0.2799], ["Hg", "2a", 0, 0.506, 0], ["Si", "2b", 0, 0.0208, 0.5], ["Se", "4c", 0.1362, 0.79, 0.8533], ["S", "4c", 0.1277, 0.2273, 0.4072]], "relaxed_in": "r²SCAN", "starting_structure": "a calculated one from the Open Quantum Materials Database"}, "ground_state": {"method": "r²SCAN", "program": "dft", "energy_above_hull_meV_per_atom": 21, "band_gap_eV": 0.44, "band_gap_with_spin_orbit_eV": 0.44, "magnetic_order": "none"}, "run_times": {"this_property": ["HSE06 single point with band energies, 2 runs (8 atoms, bands at 5 k-points): 41 s (75 k-points) and 44 s (5×5×5 k-mesh) on 16 vCPUs (AMD EPYC).", "HSE06+SOC single point with band energies (8 atoms, 75 k-points, bands at 1 k-point): 4.7 min on 16 vCPUs (AMD EPYC).", "Together these used 97 vCPU-minutes."]}}